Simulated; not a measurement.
{"formula": "Mg4Rh3Pd", "space_group": "I4/mmm", "property": "electric field gradients and quadrupole couplings", "method": {"name": "r²SCAN", "program": "our DFT code", "known_error": "In our tests on 74 crystals, 83 quadrupole couplings of various elements lay typically 10% from the measured ones, and within 25% four times in five, though small ones can be far off."}, "notes": ["The gradients are for atoms at rest. Vzz is the tensor's principal value of largest size. A coupling is the size of eQVzz/h, for the isotope's tabulated quadrupole moment Q (Stone, IAEA, INDC(NDS)-0833, 2021). A site's number counts its element's sites in the structure's order.", "The gradient at Pd is what is left of large parts that cancel. In our repeats of gradients over 0.3 × 10²¹ V/m² that passed our other checks, our DFT code's and VASP's sizes differed by over a quarter at 3 of 36 sites of Pd and 12 of 55 of Pt."], "caution": "Some of these results are doubtful; see the notes after them.", "structure": {"cell": {"a": 4.389, "c": 12.394}, "sites": [["Mg", "8g", 0, 0.5, 0.1268], ["Rh", "2a", 0, 0, 0], ["Rh", "4e", 0, 0, 0.2494], ["Pd", "2b", 0, 0, 0.5]], "relaxed_in": "r²SCAN", "starting_structure": "a calculated one from the Alexandria database"}, "values": {"sites": {"Mg": {"Vzz_1e21_V_per_m2": -0.2, "asymmetry": 0.93, "Vzz_axis": "at right angles to c", "isotope": "25Mg", "quadrupole_coupling_size_MHz": 0.954, "highest_NQR_line_MHz": 0.255}, "Rh1": {"Vzz_1e21_V_per_m2": -1.2, "asymmetry": 0.0}, "Rh2": {"Vzz_1e21_V_per_m2": null}, "Pd": {"Vzz_1e21_V_per_m2": 0.67, "asymmetry": 0.0, "isotope": "105Pd", "quadrupole_coupling_size_MHz": 10.8, "highest_NQR_line_MHz": 3.23}}}, "ground_state": {"method": "r²SCAN", "program": "our DFT code", "energy_above_hull_meV_per_atom": 0, "magnetic_order": "none"}, "notes_on_the_results": {"notes": ["In 10²¹ V/m², Vzz comes out as +0.72 (asymmetry 0.00) at Rh2. That isn't given as a value, since it changes much with the k-points.", "At Rh1 and Pd, a coarser mesh of k-points may change the gradient by up to a quarter, or by 0.04 × 10²¹ V/m² where it is small.", "Where the asymmetry is near 1, Vzz's sign and axis say little."]}, "run_times": {"this_property": ["Our DFT code, r²SCAN single point with electric field gradients (8 atoms, 4,000 k-points): 13 s on 16 vCPUs (AMD EPYC).", "Our DFT code, r²SCAN single point with electric field gradients (8 atoms, 1,600 k-points): 19 s on 4 vCPUs (AMD EPYC).", "Together these used 4.7 vCPU-minutes."]}}